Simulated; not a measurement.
{"series": "Capture at the levels of S_C–Ti_Si in 4H-SiC", "what_changes": "the charge", "about": "These values are gathered from the members' own records, and the series may have further members that aren't given here. A pair of members is compared in the methods that have both. The methods disagree on it if two put it in opposite orders, each by more than any stated margin, and it's otherwise too close to tell if one is within that margin. Signs are counted likewise. A percentage is null where the mean size is within the margin. Agreement between methods doesn't show that they're right.", "quantities": [{"quantity": "the level above the valence band, in eV", "methods_and_checks": ["DFT, in supercells of 120 to 224 sites, with the screened hybrid HSE06, r²SCAN with 1/ε∞ of exact exchange (DD-r²SCAN), the middle-range hybrid HISS and plain r²SCAN. Each has its own band edges and its own curves, along the line between the two charges' minima. A small v is a vacancy. HSE06's levels passed their lab check, missing 55 measured ones, mostly in Si, Ge and GaN, by 0.13 eV on average (10% of the gap), while HISS's and r²SCAN's failed it. HSE06's differences within a host missed by 0.14 eV, nearly their own mean size, its only three in oxides were about 0.4 eV too shallow, and no gate oxide or silicon nitride was checked."], "members": [{"member": "(+2/+1)", "note": "It lies on the quasi-cubic site of C and the quasi-cubic site of Si.", "HSE06": 1.87, "DD-r²SCAN": 1.99, "HISS": 1.95, "r²SCAN": 1.59}, {"member": "(+1/0)", "note": "It lies on the quasi-cubic site of C and the quasi-cubic site of Si.", "HSE06": 2.69, "DD-r²SCAN": 2.81, "HISS": 3.03, "r²SCAN": 2.24}], "agreement": {"margin": 0.03, "all methods": {"on_each_member's_sign": {"disagree": 0}, "on_each_pair's_order": {"disagree": 0}}, "DD-r²SCAN against HSE06": {"on_each_member's_sign": {"disagree": 0}, "on_each_pair's_order": {"disagree": 0}, "mean_difference": 0.12, "mean_absolute_difference_as_percent_of_the_mean_size": 5.3, "mean_absolute_difference_in_changes_between_members_as_percent_of_their_mean_size": 0.0}, "HISS against HSE06": {"on_each_member's_sign": {"disagree": 0}, "on_each_pair's_order": {"disagree": 0}, "mean_difference": 0.21, "mean_absolute_difference_as_percent_of_the_mean_size": 9.2, "mean_absolute_difference_in_changes_between_members_as_percent_of_their_mean_size": 31.7}, "r²SCAN against HSE06": {"on_each_member's_sign": {"disagree": 0}, "on_each_pair's_order": {"disagree": 0}, "mean_difference": -0.365, "mean_absolute_difference_as_percent_of_the_mean_size": 16.0, "mean_absolute_difference_in_changes_between_members_as_percent_of_their_mean_size": 20.7}}}, {"quantity": "the mean of the two charges' relaxation energies, in eV", "methods_and_checks": ["DFT, in supercells of 120 to 224 sites, with the screened hybrid HSE06, r²SCAN with 1/ε∞ of exact exchange (DD-r²SCAN), the middle-range hybrid HISS and plain r²SCAN. Each has its own band edges and its own curves, along the line between the two charges' minima. A small v is a vacancy. These missed their lab check: 20 in HSE06, mostly in GaN, were too large by 0.17 eV on average (53% of their mean), as an offset and not a factor, though changes within a host were good to 28%."], "members": [{"member": "(+2/+1)", "note": "It lies on the quasi-cubic site of C and the quasi-cubic site of Si.", "HSE06": 0.45, "DD-r²SCAN": 0.45, "HISS": 0.52}, {"member": "(+1/0)", "note": "It lies on the quasi-cubic site of C and the quasi-cubic site of Si.", "HSE06": 0.34, "DD-r²SCAN": 0.34, "HISS": 0.38, "r²SCAN": 0.29}]}, {"quantity": "the classical barrier to capturing an electron, in eV, where the level is in the gap and the curves give one under 2.5", "methods_and_checks": ["DFT, in supercells of 120 to 224 sites, with the screened hybrid HSE06, r²SCAN with 1/ε∞ of exact exchange (DD-r²SCAN), the middle-range hybrid HISS and plain r²SCAN. Each has its own band edges and its own curves, along the line between the two charges' minima. A small v is a vacancy. These missed their lab check: half of 16 in HSE06 were 0.12 to 2.3 eV where the measured activation energy is under 0.09, so a high one doesn't show that the real capture is slow."], "members": [{"member": "(+2/+1)", "note": "It lies on the quasi-cubic site of C and the quasi-cubic site of Si. HSE06's, DD-r²SCAN's, HISS's and r²SCAN's rest on an extended curve."}, {"member": "(+1/0)", "note": "It lies on the quasi-cubic site of C and the quasi-cubic site of Si. HSE06's and r²SCAN's rest on an extended curve.", "HSE06": 0.01, "HISS": 0.05, "r²SCAN": 0.01}]}]}